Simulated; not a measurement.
{"formula": "Li3GaGeO5", "space_group": "Pna2_1", "property": "relaxed structure and formation energy", "method": {"name": "r²SCAN", "program": "dft", "known_error": "On oxides and halides in our tests, it missed measured formation enthalpies by 0.07 eV per atom and volumes by 1% on average. Its competing phases and elements may have used one too. Put on one zero, their energies agreed within 0.13 meV per atom in nine of ten, but about one magnetic run in fifty ended in another state."}, "notes": ["A learned potential took the relaxation's first steps, and DFT finished it. No distortion of lower symmetry was looked for, except any that an order of spins or orbitals brings, so the crystal may be unstable against one.", "The hull is built from a list of measured and predicted phases of these elements, in the same method. Most of those were relaxed by a learned potential and then loosely by DFT, which in a few left the potential's cell as it was.", "A label such as Li1 counts that element's sites, in the structure's order.", "The formation energy is relative to bcc Li, α-Ga, diamond Ge and O₂ molecules.", "Our list of phases has no other structure of this formula, so none was compared.", "The gap in r²SCAN is typically 20 to 30% too narrow, by our tests."], "values": {"formation_energy_eV_per_atom": -2.172, "energy_above_hull_meV_per_atom": 0, "cohesive_energy_eV_per_atom": 4.74, "band_gap_eV": 4.14, "gap_is_direct": true, "least_direct_gap_eV": 4.14, "density_g_per_cm3": 3.81, "volume_Å3_per_atom": 10.6, "magnetic_order": "none", "dimensions_of_bonding": 3, "is_polar": true, "nearest_neighbours_Å": {"Ge–O": 1.72, "Ga–O": 1.83, "Li–O": 1.89}, "neighbours": {"Li1, Li2 and Li3": "4 O at 1.89 to 2.06 Å [LiO₄ tetrahedron, angles 103 to 118°]", "Ga": "4 O at 1.83 to 1.87 Å [GaO₄ tetrahedron, angles 107 to 113°]", "Ge": "4 O at 1.72 to 1.81 Å [GeO₄ tetrahedron, angles 103 to 116°]", "O1 and O3": "1 Ge at 1.72 to 1.73 Å and 3 Li at 1.89 to 1.95 Å", "O2": "2 Ga at 1.83 and 1.84 Å and 2 Li at 1.97 and 2.01 Å", "O4 and O5": "1 Ge at 1.80 to 1.81 Å, 1 Ga at 1.85 to 1.87 Å and 2 Li at 2.02 to 2.06 Å"}, "shortest_distances_of_other_pairs_Å": {"Li–Li": 2.99, "Li–Ge": 3.05, "Li–Ga": 3.07, "Ga–Ge": 3.08, "Ga–Ga": 3.14}, "lowest_mixture_of_other_formulas": [{"formula": "Li2GeO3", "space_group": "C2/c", "share_of_atoms": 0.6, "formation_energy_eV_per_atom": -2.133, "structure_is_by_analogy": true}, {"formula": "LiGaO2", "space_group": "Pna2_1", "share_of_atoms": 0.4, "formation_energy_eV_per_atom": -2.217, "structure_is_from": "the Materials Project"}], "energy_above_that_mixture_meV_per_atom": -5}, "structure": {"cell": {"a": 5.448, "b": 15.779, "c": 4.932}, "sites": [["Li", "4a", 0.161, 0.0045, 0], ["Li", "4a", 0.1705, 0.1969, 0.0028], ["Li", "4a", 0.1758, 0.5967, 0.0028], ["Ga", "4a", 0.1699, 0.7993, 0.0033], ["Ge", "4a", 0.1608, 0.4035, 0.9977], ["O", "4a", 0.1416, 0.6021, 0.3948], ["O", "4a", 0.1531, 0.2052, 0.4007], ["O", "4a", 0.1795, 0.9919, 0.3932], ["O", "4a", 0.1792, 0.3946, 0.3606], ["O", "4a", 0.183, 0.8089, 0.3808]], "relaxed_in": "r²SCAN", "before_relaxation": {"source": "a calculated one from the Materials Project", "space_group": "Pna2_1", "cell": {"a": 5.528, "b": 16.054, "c": 5.015}, "sites": [["Li", "4a", 0.1624, 0.0041, 0], ["Li", "4a", 0.1707, 0.1973, 0.0017], ["Li", "4a", 0.1741, 0.5967, 0.0023], ["Ga", "4a", 0.1707, 0.7991, 0.0022], ["Ge", "4a", 0.1618, 0.4032, 0.9962], ["O", "4a", 0.1398, 0.6021, 0.3959], ["O", "4a", 0.152, 0.2055, 0.4009], ["O", "4a", 0.1798, 0.9913, 0.3941], ["O", "4a", 0.1807, 0.3941, 0.3584], ["O", "4a", 0.1825, 0.8089, 0.3783]]}}, "notes_on_the_results": {"notes": ["Through its 4 O, Li1 shares corners with 7 Li (Li–O–Li 100 to 107°), 1 Ga and 4 Ge. Through its 4 O, Li2 shares corners with 5 Li (Li–O–Li 100 to 105°), 4 Ga and 3 Ge. Through its 4 O, Li3 shares corners with 6 Li (Li–O–Li 100 to 107°), 3 Ga and 3 Ge. Through its 4 O, Ga shares corners with 8 Li, 2 Ga (Ga–O–Ga 117°) and 2 Ge. Through its 4 O, Ge shares corners with 10 Li and 2 Ga.", "The Li₂GeO₃ in the mixture lies 5 meV per atom below a measured form, which is in space group Cmc2_1 (COD 8103600).", "The relaxed crystal is itself among the listed phases, one from the Materials Project, and the Materials Project or the COD lists a sample in its space group.", "No moments survive from a start with parallel spins.", "The band gap is direct, at Γ. The valence bands are as high at a point near k = (0.43, 0, 0), to within 0.01 eV. Here k is in the reciprocal axes of the conventional cell."]}, "run_times": {"relaxation_and_ground_state": ["The learned potential PET-MAD, first guess at the structure, which DFT may not use (40 atoms): 14 s on 4 vCPUs (AMD EPYC).", "r²SCAN single point, 2 runs (40 atoms): 20 s (24 k-points, spin-polarised) and 27 s (100 k-points) on 16 vCPUs (AMD EPYC).", "r²SCAN relaxation (40 atoms, 24 k-points, 4 steps): 16 s on 16 vCPUs (AMD EPYC).", "r²SCAN single point with band energies, 2 runs (40 atoms, 24 k-points): 23 s (bands at 30 k-points) and 30 s (bands at 47 k-points) on 16 vCPUs (AMD EPYC).", "r²SCAN single point with band energies (40 atoms, 24 k-points, bands at 7 k-points): 38 s on 4 vCPUs (AMD EPYC).", "Together these used 34 vCPU-minutes."]}}